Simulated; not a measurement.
{"series": "Loss of X from MoClX4 as a radical, in the gas", "what_changes": "the ligand X", "about": "These values are gathered from the members' own records, and the series may have further members that aren't given here. A pair of members is compared in the methods that have both. The methods disagree on it if two put it in opposite orders, each by more than any stated margin, and it's otherwise too close to tell if one is within that margin. Signs are counted likewise. A percentage is null where the mean size is within the margin. Agreement between methods doesn't show that they're right.", "quantities": [{"quantity": "the reaction's enthalpy at 298 K, in kJ/mol", "methods_and_checks": ["Single points, in Gaussian bases, on PBE0-D3(BJ) structures, with shared vibrational and spin–orbit terms. CCSD(T) is in a triple-zeta basis, with MP2's correction to quadruple zeta. A member may never have been made. The check that follows covers only the members that are marked as within it. On 30 measured transition metals' bond enthalpies (nearly all to F, Cl or methyl, and none of them to Zr or Hf), ωB97M-V is off by a mean of 18 kJ/mol (4.8%), and passes the marks that were set beforehand."], "members": [{"member": "MoF4Cl (X = F)", "note": "It's within the check.", "ωB97M-V": 371.1, "PBE0-D3(BJ)": 368.8, "r²SCAN-D4": 408.4, "ωB97M(2)": 382.7, "CCSD(T)": 372.0}, {"member": "MoCl(NH2)4 (X = NH2, amido)", "note": "In ωB97M-V the singlet of MoCl(NH2)3 is only 9 kJ/mol higher, which is too little to be sure of its spin.", "ωB97M-V": 254.1, "PBE0-D3(BJ)": 258.1, "r²SCAN-D4": 268.4, "ωB97M(2)": 272.4, "CCSD(T)": 268.6}, {"member": "MoCl(NMe2)4 (X = NMe2, dimethylamido)", "ωB97M-V": 168.7, "PBE0-D3(BJ)": 178.7, "r²SCAN-D4": 195.3, "ωB97M(2)": 188.8}, {"member": "MoCl(OH)4 (X = OH, hydroxo)", "ωB97M-V": 299.1, "PBE0-D3(BJ)": 299.7, "r²SCAN-D4": 325.6, "ωB97M(2)": 319.1, "CCSD(T)": 310.1}, {"member": "MoCl(OiPr)4 (X = OiPr, isopropoxo)", "ωB97M-V": 270.1, "PBE0-D3(BJ)": 269.3, "r²SCAN-D4": 290.5, "ωB97M(2)": 299.1}], "agreement": {"margin": 4.0, "all methods": {"on_each_member's_sign": {"agree": 5, "disagree": 0}, "on_each_pair's_order": {"agree": 10, "disagree": 0}}, "PBE0-D3(BJ) against ωB97M-V": {"on_each_member's_sign": {"agree": 5, "disagree": 0}, "on_each_pair's_order": {"agree": 10, "disagree": 0}, "mean_difference": 2.3, "mean_absolute_difference_as_percent_of_the_mean_size": 1.3, "mean_absolute_difference_in_changes_between_members_as_percent_of_their_mean_size": 6.5}, "r²SCAN-D4 against ωB97M-V": {"on_each_member's_sign": {"agree": 5, "disagree": 0}, "on_each_pair's_order": {"agree": 10, "disagree": 0}, "mean_difference": 25.0, "mean_absolute_difference_as_percent_of_the_mean_size": 9.2, "mean_absolute_difference_in_changes_between_members_as_percent_of_their_mean_size": 11.6}, "ωB97M(2) against ωB97M-V": {"on_each_member's_sign": {"agree": 5, "disagree": 0}, "on_each_pair's_order": {"agree": 10, "disagree": 0}, "mean_difference": 19.8, "mean_absolute_difference_as_percent_of_the_mean_size": 7.3, "mean_absolute_difference_in_changes_between_members_as_percent_of_their_mean_size": 8.1}, "CCSD(T) against ωB97M-V": {"on_each_member's_sign": {"agree": 3, "disagree": 0}, "on_each_pair's_order": {"agree": 3, "disagree": 0}, "mean_difference": 8.8, "mean_absolute_difference_as_percent_of_the_mean_size": 2.9, "mean_absolute_difference_in_changes_between_members_as_percent_of_their_mean_size": 11.6}}}, {"quantity": "the length of the bond that breaks, in Å", "methods_and_checks": ["Relaxed in PBE0-D3(BJ), in the DFT code. On 33 measured gas-phase bond lengths, PBE0-D3(BJ) is off by a mean of 0.009 Å (0.5%), and passes the marks that were set beforehand."], "members": [{"member": "MoF4Cl (X = F)", "PBE0-D3(BJ)": 1.867}, {"member": "MoCl(NH2)4 (X = NH2, amido)", "PBE0-D3(BJ)": 1.946}, {"member": "MoCl(NMe2)4 (X = NMe2, dimethylamido)", "PBE0-D3(BJ)": 1.966}, {"member": "MoCl(OH)4 (X = OH, hydroxo)", "PBE0-D3(BJ)": 1.872}, {"member": "MoCl(OiPr)4 (X = OiPr, isopropoxo)", "PBE0-D3(BJ)": 1.896}]}]}